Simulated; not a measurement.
{"formula": "BaSrRh4Sn2", "space_group": "P-6m2", "property": "plasma frequency and Fermi velocity", "method": {"name": "r²SCAN", "program": "The DFT code and BoltzTraP2 26.3.1", "known_error": "In our tests on 28 metals, its plasma frequencies missed the measured ones by 13% in the median and were mostly too high, most of all in the magnets Fe and FeSn, at 1.7 and 2.6 times the measured."}, "notes": ["BoltzTraP2 interpolated the bands from 595 irreducible k-points. The sums over the Fermi surface are at 300 K, without spin–orbit coupling. The plasma frequency is Drude's, unscreened. All electrons are taken to have one mean free path λ, which isn't calculated. Correlations that make electrons heavier are left out."], "values": {"plasma_frequency_eV": 3.96, "rms_fermi_velocity_1e5_m_per_s": 4.94, "resistivity_times_mean_free_path_1e-16_ohm_m2": 17.0, "lowest_plasma_frequency_eV": 1.58, "highest_plasma_frequency_eV": 4.71, "resistivity_times_mean_free_path_along_best_axis_1e-16_ohm_m2": 12.4, "resistivity_times_mean_free_path_along_worst_axis_1e-16_ohm_m2": 65.8}, "structure": {"cell": {"a": 4.551, "c": 10.875}, "sites": [["Ba", "1a", 0, 0, 0], ["Sr", "1d", "1/3", "2/3", 0.5], ["Rh", "2g", 0, 0, 0.2938], ["Rh", "2h", "1/3", "2/3", 0.2212], ["Sn", "2i", "2/3", "1/3", 0.2587]], "relaxed_in": "r²SCAN", "starting_structure": "a calculated one from the Open Quantum Materials Database"}, "ground_state": {"method": "r²SCAN", "program": "dft", "energy_above_hull_meV_per_atom": 53, "magnetic_order": "none"}, "notes_on_the_results": {"notes": ["The plasma frequency is 4.71 eV in the ab plane and 1.58 along c, with a root mean square of 3.96. On their own k-mesh, these sums have 0.60 states per eV and atom at the Fermi level.", "The resistivity times λ is 12.4 × 10⁻¹⁶ Ω m² in the ab plane and 65.8 along c, with a harmonic mean of 17.0."]}, "run_times": {"this_property": ["r²SCAN single point with band energies, 2 runs (8 atoms, 324 k-points): 24 s (bands at 42 k-points) and 35 s (bands at 108 k-points) on 4 vCPUs (AMD EPYC).", "r²SCAN single point with band energies, 5 runs (8 atoms, 324 k-points): from 20 s (bands at 220 k-points) to 30 s (bands at 320 k-points) on 16 vCPUs (AMD EPYC), summing to 2.1 min.", "BoltzTraP2, band interpolation and Boltzmann transport, 4 runs (8 atoms, 7 bands): from 6 s (42 irreducible k-points) to 8 s (595 irreducible k-points) on 4 vCPUs (AMD EPYC), summing to 27 s.", "Together these used 39 vCPU-minutes."]}}